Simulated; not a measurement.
{"formula": "YNiIr2Si2", "space_group": "Imma", "property": "orbital make-up of the electronic states", "method": {"name": "r²SCAN, with Löwdin's projections of the states", "program": "our DFT code", "known_error": "In our tests on 61 crystals, our DFT code and VASP agreed within 0.05 eV on a centre and 1 point on a share nine times in ten, but another choice of orbitals often changes a share by 10 to 60% of itself, and typically moves a centre by 0.1 eV, or by 0.3 for an early metal's d and 0.7 for a metal's p."}, "notes": ["Our DFT code projects the states on free atoms' orbitals, made orthogonal by Löwdin's method, and our own script averages over energy, so counts and shares are approximate.", "A shell's centre is the mean energy of the middle 80% of its filled states, over all its element's atoms, and its marks are the means around their 10% and 90% points. Its count includes its share of the bonds, so a formally empty shell has one too.", "Energies are from the Fermi level, and states are counted down to −12 eV, or −17 for Y 4d and Si 3p. A shell may have gaps between its marks, so its centre is a mean and needn't be a level. Weight in a distant band can pull a mark far out, and the centre too.", "Densities of states are of both spins, and are converged to about 5%, except beside narrow peaks and in dips. Those at the Fermi level are averaged over about 0.1 eV, so beside a steep edge they take in its tail.", "The rest of the states lies in shells that aren't named, such as most elements' outer s, or in no orbital, as between the atoms. Most metals' empty p shells aren't projected on, so their neighbours' counts and shares take in part of that weight.", "The d shell of Y is wide enough to take in part of the neighbours' states, so its weight in the filled states and at the Fermi level can be too high.", "These states are calculated without spin–orbit coupling, which would split Ir 5d."], "values": {"filled_shells": {"Y 4d": {"electrons_per_atom": 2.1, "centre_eV": -3.33, "lower_mark_eV": -8.1, "upper_mark_eV": -0.8}, "Ni 3d": {"electrons_per_atom": 8.9, "centre_eV": -2.68, "lower_mark_eV": -4.7, "upper_mark_eV": -1.5}, "Ir 5d": {"electrons_per_atom": 8.1, "centre_eV": -3.73, "lower_mark_eV": -6.5, "upper_mark_eV": -1.6}, "Si 3p": {"electrons_per_atom": 2.9, "centre_eV": -5.03, "lower_mark_eV": -8.2, "upper_mark_eV": -1.6}}, "states_at_the_fermi_level_per_eV_per_atom": 0.31, "mean_states_per_eV_per_atom_in_ranges_from_the_fermi_level": {"−1.5 to 0 eV": 0.38, "−0.3 to 0 eV": 0.27, "0 to 0.3 eV": 0.47, "0 to 1.5 eV": 0.43}, "shares_at_the_fermi_level_percent": {"Ir 5d": 28, "Ni 3d": 27, "Si 3p": 16, "Y 4d": 14, "the rest": 14}, "states_at_the_fermi_level_per_eV_per_atom_of_its_element": {"Y 4d": 0.27, "Ni 3d": 0.52, "Ir 5d": 0.27, "Si 3p": 0.15}}, "structure": {"cell": {"a": 7.171, "b": 9.066, "c": 5.584}, "sites": [["Y", "4e", 0, 0.25, 0.7213], ["Ni", "4c", 0.25, 0.25, 0.25], ["Ir", "8f", 0.2805, 0, 0], ["Si", "8h", 0, 0.0881, 0.2001]], "relaxed_in": "r²SCAN", "starting_structure": "a calculated one, made by putting other elements into a structure from the Materials Project or the Crystallography Open Database and relaxing it with the learned potential PET-OMat"}, "ground_state": {"method": "r²SCAN", "program": "our DFT code", "energy_above_hull_meV_per_atom": 24, "magnetic_order": "none"}, "notes_on_the_results": {"notes": ["Within 1.5 eV of the Fermi level the density of states, per eV and atom and averaged over about 0.1 eV, is highest (0.81) at the lower end of that range. Within 1.5 eV of the Fermi level it is lowest (0.24) at −0.70 eV."]}, "run_times": {"this_property": ["Our DFT code, r²SCAN single point with density of states (12 atoms, 8×8×8 k-mesh, 14×14×14 k-mesh for the density of states): 48 s on 16 vCPUs (AMD EPYC)."]}}